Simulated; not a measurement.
{"formula": "La4P2SeCl", "space_group": "P2/m", "property": "electric field gradients and quadrupole couplings", "method": {"name": "r²SCAN+rVV10", "program": "dft", "known_error": "In our tests on 74 crystals, 83 quadrupole couplings of various elements lay typically 10% from the measured ones, and within 25% four times in five, though small ones can be far off."}, "notes": ["The gradients are for atoms at rest. Vzz is the tensor's principal value of largest size. A coupling is the size of eQVzz/h, for the isotope's tabulated quadrupole moment Q (Stone, IAEA, INDC(NDS)-0833, 2021). A site's number counts its element's sites in the structure's order."], "caution": "Some of these results are doubtful; see the notes after them.", "structure": {"cell": {"a": 7.323, "b": 4.232, "c": 7.474, "beta": 109.13}, "sites": [["La", "2m", 0.2529, 0, 0.7708], ["La", "2n", 0.2379, 0.5, 0.2254], ["P", "1a", 0, 0, 0], ["P", "1e", 0.5, 0.5, 0], ["Se", "1f", 0, 0.5, 0.5], ["Cl", "1g", 0.5, 0, 0.5]], "relaxed_in": "r²SCAN+rVV10", "starting_structure": "a calculated one from the Alexandria database"}, "values": {"sites": {"La1": {"Vzz_1e21_V_per_m2": 7.29, "asymmetry": 0.04, "isotope": "139La", "quadrupole_coupling_size_MHz": 36.3, "highest_NQR_line_MHz": 7.78}, "La2": {"Vzz_1e21_V_per_m2": -7.38, "asymmetry": 0.44, "isotope": "139La", "quadrupole_coupling_size_MHz": 36.7, "highest_NQR_line_MHz": 7.71}, "P1": {"Vzz_1e21_V_per_m2": 0.77, "asymmetry": 0.12}, "P2": {"Vzz_1e21_V_per_m2": 1.13, "asymmetry": 0.29}, "Se": {"Vzz_1e21_V_per_m2": 2.28, "asymmetry": 0.95}, "Cl": {"Vzz_1e21_V_per_m2": 0.48, "asymmetry": 0.29, "Vzz_axis": "along b", "isotope": "35Cl", "quadrupole_coupling_size_MHz": 0.946, "highest_NQR_line_MHz": 0.48}}}, "ground_state": {"method": "r²SCAN+rVV10", "program": "dft", "energy_above_hull_meV_per_atom": 0, "magnetic_order": "none"}, "notes_on_the_results": {"notes": ["At Cl, a coarser mesh of k-points changes the gradient by 6%.", "By Löwdin's projections, Cl's p orbital along the axis of Vzz holds 1.80 electrons, and the two across it 1.79 each on average. These counts move charge from anions to cations, so they compare only between sites with like neighbours, and to about 0.03 electron. In our tests an imbalance of under 0.2 electron followed the gradient poorly.", "At La1, La2, P1, P2 and Se, a coarser mesh of k-points may change the gradient by up to a quarter, or by 0.04 × 10²¹ V/m² where it is small.", "Where the asymmetry is near 1, Vzz's sign and axis say little."]}, "run_times": {"this_property": ["r²SCAN+rVV10 single point with electric field gradients, 2 runs (8 atoms): 18 s (864 k-points) and 39 s (1,760 k-points) on 16 vCPUs (Intel Xeon).", "r²SCAN+rVV10 single point (8 atoms, 384 k-points): 22 s on 16 vCPUs (Intel Xeon).", "Together these used 21 vCPU-minutes."]}}